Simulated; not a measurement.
{"fragment": "Al(CH3CH(CH2)CH3)2Cl", "formula": "AlC8H18Cl", "abbreviations": {"CH3CH(CH2)CH3": "isobutyl, C4H9"}, "face": "θ-CuAl₂(001)", "about": "Part of a network of reactions for the thermal atomic layer deposition of CuAl2 on itself. The slab was cut from the crystal at rev-vdW-DF2's lattice (a = 6.044, c = 4.870 Å), and is 7.1 Å thick, with its lowest 55% of atoms held and Al outermost. In rev-vdW-DF2 it had the lowest surface energy of 29 endings of 9 low-index faces that aren't polar, each in its smallest cell, at chemical potentials midway between those of the film's equilibria with its two neighbouring solids. In rev-vdW-DF2's tests of this slab with Cl, CO and an adatom, a finer k-mesh than the energies' moved an energy of adsorption by up to 0.07 eV (5.8%), a wider cell (where the site was the same) by 0.02 eV (1.8%), and more held layers by 0.10 eV (8.0%), where the percentages are of those energies' mean size. The film is taken to be this form of the crystal, though it may grow in another, or be amorphous.", "method": "Plane-wave PAW DFT. rev-vdW-DF2 made the structures and vibrations, from starts that learned potentials proposed, and r²SCAN+rVV10, optB88-vdW and RPBE are single points on those structures. optB88-vdW is close kin to rev-vdW-DF2, so their agreement shows little, and RPBE has no dispersion, so it binds large fragments too weakly. A star marks what is adsorbed. Each fragment is alone in its cell on a clean face, where a film that grows is crowded and rough. Energies are electronic, with no zero-point energy unless they say so. The slab is Al80Cu30, with its lowest 60 atoms held, in a cell of 1.83 nm² by 27.5 Å, with a dipole correction. Its k-mesh is 2×2 shifted for structures and 3×3 for energies, which are extrapolated from a Gaussian smearing of 0.2 eV. Each energy had a search for lower electronic states. rev-vdW-DF2's also tested for a magnet, and the other methods have spin only where it found one. Free molecules and solids were relaxed in rev-vdW-DF2 too, in cells and meshes of their own, and each method has one cutoff for them and the slab. Atoms count as bonded within 1.22 times the sum of their covalent radii plus 0.1 Å, and hollows of different stacking aren't told apart. Wavenumbers are with the slab held still, so by the reduced mass the stretch of a bond to one of its atoms is too low, by up to about half where that atom is much the lighter.", "search": "The learned potential PET-MAD relaxed 112 starts, which were made by docking it at random sites. It then tried 96 changes to the lowest. Another learned potential relaxed 144 more starts. DFT relaxed 4 of the proposed structures.", "known_errors": ["Against 9 binding energies of H, O and small molecules on Ru, Rh and Ir, derived from measurements, the mean absolute error was 0.33 eV (29% of the mean size) in rev-vdW-DF2, 0.49 (43%) in r²SCAN+rVV10, 0.33 (29%) in optB88-vdW and 0.29 (25%) in RPBE. In rev-vdW-DF2, all of them were too strong. RPBE's error is mostly that of NH₃ and two alkanes, which it binds too weakly or not at all. In rev-vdW-DF2, 7 differences between them of over 0.2 eV (0.61 on average) were 25% off, and 100% had the right sign. So rev-vdW-DF2 missed our pass mark (0.2 eV and 25%, with differences under 50% off and 85% right in sign). Trends between faces are barely tested. No measured case had a halogen, a precursor or a large ligand, or was on Mo or a compound.", "In all 26 whole reactions that were checked against tabulated enthalpies (of metal halides, carbonyls and RuO₄), all four methods put the way from the gaseous precursor to the film too far uphill, by a mean 1.6 to 1.9 eV a molecule (47% to 57% of the mean size). Their spread doesn't show this error, and how it's shared among the steps is unknown.", "A random 75 early fragments were searched again, about three times as hard and from another seed. In rev-vdW-DF2 that found a state over 0.1 eV lower (3% of a mean formation energy) in 6 of them, by at most 0.8 eV. The larger ones among them had had about 50 to 65 starts on PET-MAD, where later ones have 112."], "first_starts_that_became_something_else_on_PET-MAD": {"Al(CH3CH(CH2)CH3)Cl* + CH3CH(CH2)CH3*": 1}, "adsorption_energy_eV": {"reaction": "Al(CH3CH(CH2)CH3)2Cl(g) → Al(CH3CH(CH2)CH3)2Cl*", "rev-vdW-DF2": -1.62, "r²SCAN+rVV10": -1.67, "optB88-vdW": -1.76, "RPBE": -0.29, "range": "1.47 eV, 110% of their mean size (0.14 eV without RPBE)", "signs": "agree"}, "formation_energy_eV": {"reaction": "Al(solid) + 8 CH4(g) + HCl(g) → Al(CH3CH(CH2)CH3)2Cl* + 7.5 H2(g)", "rev-vdW-DF2": 2.38, "r²SCAN+rVV10": 2.94, "optB88-vdW": 2.02, "RPBE": 4.96, "range": "2.94 eV, 96% of their mean size (0.92 eV without RPBE)", "signs": "agree"}, "desorption": {"about": "Whole, by detailed balance with an ideal gas, assuming that every collision sticks with no barrier, on 15 sites a nm². It may react sooner. The adsorbate's atoms vibrate harmonically on a rigid slab, with imaginary modes and those under 50 cm⁻¹ raised to that, which understates the entropy of what is loosely bound.", "°C": [200, 300, 400], "rev-vdW-DF2_zero_point_change_on_adsorbing_eV": -0.01, "free_energy_of_adsorption_at_10_Pa_eV": {"rev-vdW-DF2": [-0.2, 0.09, 0.37], "r²SCAN+rVV10": [-0.25, 0.04, 0.32], "optB88-vdW": [-0.33, -0.04, 0.24]}, "log10_rate_constant_per_s": {"rev-vdW-DF2": [1.6, 4.5, 6.5], "r²SCAN+rVV10": [1.1, 4.1, 6.1], "optB88-vdW": [0.2, 3.4, 5.5], "range": [1.4, 1.1, 1.0]}, "unbound_at_this_structure_or_too_weakly_bound_for_a_rate_in": ["RPBE"]}, "in_rev-vdW-DF2": {"bonded": "Al to 2 Al; Cl to 1 Al", "bonds_to_the_slab_Å": {"Al1–Al(s)": [2.83, 2.86], "Cl28–Al(s)": [2.39]}, "own_bonds_Å": {"Al1–C2": 2.0, "C2–C5": 1.53, "C5–C7": 1.53, "C5–C11": 1.53, "Al1–C15": 2.0, "C15–C18": 1.54, "C18–C20": 1.53, "C18–C24": 1.53, "Al1–Cl28": 2.33}, "bader_charge_e": -0.5, "bader_charges_e": {"Al1": 1.87, "C2": -0.66, "C5": 0.08, "C7": 0.02, "C11": 0.02, "C15": -0.67, "C18": 0.08, "C20": 0.02, "C24": 0.02, "Cl28": -0.88}, "work_function_eV": {"clean": 4.06, "with_it": 4.1}, "largest_move_of_a_slab_atom_Å": 0.22, "wavenumbers_cm-1": "25 32 44 48 62 65 74 84 96 105 112 164 170 185 211 227 242 261 270 282 328 342 369 384 410 419 573 594 636 665 800 808 892 893 929 933 935 939 981 1001 1044 1054 1137 1142 1150 1155 1181 1184 1292 1294 1298 1302 1342 1344 1362 1363 1381 1387 1423 1425 1431 1435 1446 1447 1448 1451 2825 2833 2855 2874 2903 2911 2914 2920 2923 2932 2961 2972 2981 2984 2986 2987 2991 3014", "poses_and_their_eV_above_it_on_the_structures_mesh": [["Al to 2 Al; Cl to 1 Al", 0.0], ["Al to 2 Al; Cl to 1 Al", 0.02], ["Al to 2 Al; Cl to 1 Al", 0.09], ["Al to 1 Al; Cl to 1 Al", 0.14]], "structure_Å": "Al1 0.00 0.00 2.46; C2 -0.20 -1.83 3.26; H3 -1.12 -2.31 2.87; H4 -0.44 -1.58 4.32; C5 0.97 -2.82 3.22; H6 1.17 -3.07 2.16; C7 2.26 -2.22 3.79; H8 3.08 -2.95 3.77; H9 2.11 -1.91 4.84; H10 2.59 -1.34 3.22; C11 0.61 -4.13 3.94; H12 0.42 -3.95 5.01; H13 -0.29 -4.58 3.51; H14 1.43 -4.86 3.86; C15 1.27 1.30 3.31; H16 2.19 1.29 2.69; H17 1.55 0.83 4.27; C18 0.84 2.76 3.57; H19 0.30 3.14 2.67; C20 -0.12 2.86 4.76; H21 -0.45 3.89 4.92; H22 -1.02 2.24 4.62; H23 0.39 2.52 5.68; C24 2.05 3.66 3.79; H25 1.76 4.71 3.95; H26 2.74 3.63 2.93; H27 2.62 3.33 4.67; Cl28 -2.19 0.81 2.54; Al(s) -0.32 -1.27 -0.05; Al(s) 0.52 1.28 -0.04; Al(s) -2.68 0.93 0.20"}, "run_times": ["a search for a fragment's poses with the learned potential PET-MAD (138 atoms): 1,710 s on 16 vCPUs (Intel Xeon).", "relaxations with a learned potential, and not DFT (138 atoms): 43 s on one shared H100.", "rev-vdW-DF2 relaxation of a slab, 5 runs (110 to 138 atoms): 31 to 983 s each on 16 vCPUs (AMD EPYC, Intel Xeon).", "rev-vdW-DF2 single point on a slab, with a search for lower electronic states, 3 runs (110 to 138 atoms): 26 to 607 s each on 16 vCPUs (AMD EPYC, Intel Xeon).", "r²SCAN+rVV10 single point on a slab, with a search for lower electronic states, 2 runs (110 to 138 atoms): 165 to 242 s each on 16 vCPUs (AMD EPYC).", "optB88-vdW single point on a slab, with a search for lower electronic states, 2 runs (110 to 138 atoms): 61 to 126 s each on 16 vCPUs (AMD EPYC, Intel Xeon).", "RPBE single point on a slab, with a search for lower electronic states, 2 runs (110 to 138 atoms): 47 to 72 s each on 16 vCPUs (AMD EPYC).", "rev-vdW-DF2 force constants of an adsorbate by finite differences in the DFT code, 5 runs (138 atoms): 677 to 1,462 s each on 16 vCPUs (AMD EPYC, Intel Xeon)."]}